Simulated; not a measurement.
{"formula": "Zr2Pd8Si", "space_group": "Immm", "property": "plasma frequency and Fermi velocity", "method": {"name": "r²SCAN", "program": "The DFT code and BoltzTraP2 26.3.1", "known_error": "In our tests on 28 metals, its plasma frequencies missed the measured ones by 13% in the median and were mostly too high, most of all in the magnets Fe and FeSn, at 1.7 and 2.6 times the measured."}, "notes": ["BoltzTraP2 interpolated the bands from 4098 irreducible k-points. The sums over the Fermi surface are at 300 K, without spin–orbit coupling. The plasma frequency is Drude's, unscreened. All electrons are taken to have one mean free path λ, which isn't calculated. Correlations that make electrons heavier are left out."], "values": {"plasma_frequency_eV": 2.91, "rms_fermi_velocity_1e5_m_per_s": 3.91, "resistivity_times_mean_free_path_1e-16_ohm_m2": 26.4, "lowest_plasma_frequency_eV": 2.02, "highest_plasma_frequency_eV": 3.63, "resistivity_times_mean_free_path_along_best_axis_1e-16_ohm_m2": 15.9, "resistivity_times_mean_free_path_along_worst_axis_1e-16_ohm_m2": 52.1}, "structure": {"cell": {"a": 4.587, "b": 5.684, "c": 13.503}, "sites": [["Zr", "4i", 0, 0, 0.1883], ["Pd", "4g", 0, 0.254, 0], ["Pd", "4j", 0.5, 0, 0.3132], ["Pd", "8l", 0, 0.2576, 0.3687], ["Si", "2c", 0.5, 0.5, 0]], "relaxed_in": "r²SCAN", "starting_structure": "a calculated one from the Alexandria database"}, "ground_state": {"method": "r²SCAN", "program": "dft", "energy_above_hull_meV_per_atom": 89, "magnetic_order": "none"}, "notes_on_the_results": {"notes": ["The plasma frequency is 3.63 eV along a, 2.85 along b and 2.02 along c, with a root mean square of 2.91. On their own k-mesh, these sums have 0.34 states per eV and atom at the Fermi level.", "The resistivity times λ is 15.9 × 10⁻¹⁶ Ω m² along a, 31.6 along b and 52.1 along c, with a harmonic mean of 26.4."]}, "run_times": {"this_property": ["r²SCAN single point with band energies, 14 runs (11 atoms, 240 k-points): from 13 s (bands at 484 k-points) to 56 s (bands at 320 k-points) on 16 vCPUs (Intel Xeon), summing to 7.6 min.", "BoltzTraP2, band interpolation and Boltzmann transport, 4 runs (11 atoms, 5 bands): from 4 s (79 irreducible k-points) to 10 s (1,331 irreducible k-points) on 4 vCPUs (AMD EPYC), summing to 24 s.", "BoltzTraP2, band interpolation and Boltzmann transport (11 atoms, 5 bands, 4,098 irreducible k-points): 50 s on 32 vCPUs (Intel Xeon).", "Together these used 2.5 vCPU-hours."]}}